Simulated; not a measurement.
{"subject": "A step of wet etching: the Si–Si bond of Si(SiH₃)(OH)₂–SiH₃, attacked in water by water, with 4 further water molecules", "context": "The cluster is a free molecule that stands for one site of silicon, with no lattice to hold it. The etchant is met in rinses and every aqueous bath. Clusters and etchants are crossed systematically, so this needn't be a workable etch, and one step's rate isn't a film's etch rate.", "cluster_smiles": "O[Si:1](O)([SiH3])[SiH3:2]", "etchant_smiles": "[OH2:3]", "numbered_atoms": "1 is the centre, 2 leaves it, and 3 or an atom like it attacks. Protons on N, O, S and halogens are free to move, so the names are of the starting forms.", "total_charge": 0, "method": {"search": "A learned potential (OrbMol-v2), with a correction for the solvent that we fitted to DFT, searched at random for the complexes, intermediates and saddles, with protons passing directly or by way of the other molecules. It kept only paths on which the named etchant breaks the named bond, though a water may bind the centre too, and which leave the cluster's other bonds whole. So an attack by another of the molecules, on another bond or on a capping group may be faster. Most of that search ran on a quicker network that we taught to copy the potential, which then refined the lowest. All structures are closed shells, so no path by way of radicals, or of the solid's own electrons and holes, was searched.", "structures_and_vibrations": "B3LYP-D4 in PySCF, in a C-PCM continuum of water with SMD's radii (but at least 2 Å for metals), then converged the lowest candidates, followed each saddle downhill to both its ends by relaxations in short steps, and gave the vibrations, by differences of its forces. Its basis is def2-SVP on H to F, and def2-TZVP on heavier atoms without the main groups' f functions, with diffuse functions on N, chalcogens and halogens. Every structure, vibration and energy here is from DFT or beyond. ", "energies": "Final energies are single points by PySCF, in the def2-TZVPD basis with density fitting, in SMD's continuum of water at 25 °C, with SMD18's radii for Br and I and at least 2 Å for each metal. Elements past Kr have def2's scalar-relativistic core potentials, and there is no other relativity, no spin–orbit coupling and no counterpoise correction. The second continuum is C-PCM, with 1.2 times the van der Waals radii (1.32 Å for H, and at least 2.4 Å for metals) and no surface tensions. The values in a vacuum are on the same structures. There most ions with two or more negative charges don't bind their last electrons, which only the basis holds in. CCSD(T) is a composite estimate of its basis limit in a vacuum, with ωB97M-V's solvation energy added: Hartree–Fock in quadruple zeta, MP2's correlation extrapolated from triple and quadruple zeta (both by PySCF), and Psi4's DLPNO-CCSD(T) less its local MP2 in triple zeta, with its normal cut-offs, but for a tight one on pairs and looser ones on triples. The bases are jun-cc-pV(n+d)Z for H, B to F and Al to Cl, cc-pwCVnZ for the d block, and aug-cc-pwCVnZ less its highest diffuse shell for the heavier p block, with core potentials from Cu on. The d block's outer cores and the heavier p block's d shells are correlated, and other cores are frozen. On 14 small reactions of ours, the local approximation was 0.014 eV (0.6% of their mean size) from canonical CCSD(T) on average, and at most 0.04 eV (3%), and bound every complex a little too weakly.", "charges_and_bond_orders": "Charges, Wiberg's bond orders (both in intrinsic atomic orbitals) and frontier levels are ωB97M-V's in SMD. Atoms are numbered by their lines in that point's own structure, and angles are in degrees.", "free_energies": "A free energy adds to each method's energy the zero-point and thermal terms of a rigid rotor and harmonic oscillator, with Grimme's free-rotor entropy for soft modes, at 1 mol/L. Each state is the lowest arrangement that was found for it, with no symmetry number or entropy of conformers, so values are for one bond. Changes of conformer and of hydrogen bonds, the moves of protons away from an intermediate's centre or within the reactants' and products' complexes, and a metal's uptake of water are all taken to be fast.", "barriers_and_rates": "The barrier is the largest rise in free energy along the path, from the separate reactants, their complex, or any intermediate that is reached before that rise's top. B3LYP-D4, with estimated thermal terms, judges which minima off the path are so reached. But where such a minimum seemed deep enough to raise the barrier, and its way in lay within about 30 kJ/mol of that top, ωB97M-V at 25 °C settles it for all methods. Every method's barrier is along the path that is lowest by ωB97M-V, which needn't be its own lowest. Rates are Eyring's, with no tunnelling or recrossing. The continuum is that of pure water at 25 °C at every temperature, which is a rough stand-in for a hot or concentrated bath, and its own entropy is counted in the energy. Bringing molecules together costs a gas's entropy here, so a barrier from the separate reactants probably grows too fast with temperature, by roughly 15 kJ/mol in 100 K, and these rates give no reliable activation energy."}, "known_errors": "These calculations missed their check against measurements, in every method. On 31 measured rates of molecules in water, ωB97M-V's barriers are 13 kJ/mol (17%) off on average, which is over a hundredfold in rate. It orders 49 of 53 clearly different pairs of molecules' rates rightly, but its differences are about as far off as the measured ones are large. Against 19 etch rates of Si, Ge and their compounds, each taken as one site's barrier, it's 27 kJ/mol (30%) off, and orders only 16 of 21 clear pairs rightly, so it doesn't predict selectivities. Its 22 activation energies are 30 kJ/mol (51%) too low on average. No molecule tested an oxidation, fluoride's attack on Si, or any bond of Si or Ge but Si–O, and nothing tested HfO₂, ZrO₂, a low-k film or any III–V compound but AlN. For Si–Si and Si–H bonds, ωB97M-V's barriers are 4 kJ/mol (5%) off on average against five etch rates of silicon, in baths with no oxidant. In our own tests, three new searches in place of the one, with an earlier and less thorough way of following them up, moved 102 barriers by 4 kJ/mol (6%) on average, 13 of them by over 10, and by at most 26. Converging and vibrating the structures again in a triple-zeta basis on every atom moved 21 smaller cases' barriers by 1.2 kJ/mol (1.4%) on average, and by at most 4. The forces leave out the grid's response. Adding it, on a finer grid, moved 34 structures' free energies by 0.3 kJ/mol on average (0.4% of a typical barrier), and by at most 3.", "separate_reactants": {"about": "The zero of every level is the cluster alone at 1 mol/L, and the etchant together with its waters at 11.1 mol/L, which is pure water's 55.3 shared among such clusters, each in the continuum.", "cluster": {"centre": "Si2", "centre's_charge": 1.08, "centre's_neighbours": [{"atoms": "Si2–Si5", "group": "SiH₃, which leaves", "length_ang": 2.353, "bond_order": 0.93, "charge": 0.33}, {"atoms": "Si2–O1", "group": "OH", "length_ang": 1.664, "bond_order": 0.75, "charge": -0.91, "hydrogen_bonds_accepted": 0, "angle_from_the_leaving_atom": 111}, {"atoms": "Si2–O3", "group": "OH", "length_ang": 1.664, "bond_order": 0.75, "charge": -0.91, "hydrogen_bonds_accepted": 0, "angle_from_the_leaving_atom": 104}, {"atoms": "Si2–Si4", "group": "SiH₃", "length_ang": 2.353, "bond_order": 0.93, "charge": 0.33, "angle_from_the_leaving_atom": 115}], "highest_filled_eV": -9.265, "lowest_empty_eV": 0.773}, "etchant_with_its_waters": {"molecules": "5 H₂O", "highest_filled_eV": -11.423, "imaginary_modes_counted_as_real_per_cm": ["6i"]}}, "mechanism": "direct: no adduct of the new group was found to lie on the path", "lowest_path_found": [{"point": "the reactants' complex", "molecules": "Si₃H₈O₂ + 5 H₂O", "free_energy_at_25_C_kJ_per_mol": {"ωB97M-V": 13.1, "PBE0-D3(BJ)": 8.1, "r²SCAN-D4": 4.9, "LC-ωPBE-D3(BJ)": 14.8, "ωB97M-V in C-PCM": 14.5}, "energy_without_thermal_terms_by_ωB97M-V_kJ_per_mol": -48.4, "centre": "Si2", "centre's_charge": 1.04, "centre's_neighbours": [{"atoms": "Si2–Si5", "group": "SiH₃, which leaves", "length_ang": 2.36, "bond_order": 0.93, "charge": 0.32}, {"atoms": "Si2–O1", "group": "OH", "length_ang": 1.663, "bond_order": 0.75, "charge": -0.9, "hydrogen_bonds_accepted": 1, "angle_from_the_leaving_atom": 109}, {"atoms": "Si2–O3", "group": "OH", "length_ang": 1.661, "bond_order": 0.76, "charge": -0.9, "hydrogen_bonds_accepted": 1, "angle_from_the_leaving_atom": 110}, {"atoms": "Si2–Si4", "group": "SiH₃", "length_ang": 2.349, "bond_order": 0.95, "charge": 0.35, "angle_from_the_leaving_atom": 115}]}, {"point": "saddle 1", "what": "Between the two ends of its descents, Si2–O9 forms, Si2–Si5 breaks and H26 moves from O9 to O8.", "unstable_mode_per_cm": "80i", "that_mode_mostly_changes": ["Si2–Si5"], "free_energy_at_25_C_kJ_per_mol": {"ωB97M-V": 88.2, "PBE0-D3(BJ)": 84.2, "r²SCAN-D4": 78.9, "LC-ωPBE-D3(BJ)": 102.1, "ωB97M-V in C-PCM": 95.1}, "energy_without_thermal_terms_by_ωB97M-V_kJ_per_mol": 27.3, "centre": "Si2", "centre's_charge": 1.42, "centre's_neighbours": [{"atoms": "Si2–Si5", "group": "SiH₃, which leaves", "length_ang": 3.134, "bond_order": 0.28, "charge": -0.21}, {"atoms": "Si2–O1", "group": "OH", "length_ang": 1.668, "bond_order": 0.7, "charge": -0.87, "hydrogen_bonds_accepted": 1, "angle_from_the_leaving_atom": 83}, {"atoms": "Si2–O3", "group": "OH", "length_ang": 1.676, "bond_order": 0.7, "charge": -0.87, "hydrogen_bonds_accepted": 1, "angle_from_the_leaving_atom": 81}, {"atoms": "Si2–Si4", "group": "SiH₃", "length_ang": 2.325, "bond_order": 0.92, "charge": 0.32, "angle_from_the_leaving_atom": 77}, {"atoms": "Si2–O9", "group": "OH", "length_ang": 1.707, "bond_order": 0.63, "charge": -0.86, "hydrogen_bonds_accepted": 1, "angle_from_the_leaving_atom": 177}]}, {"point": "intermediate 1", "what": "an intermediate with the bond broken and a new group on the centre", "molecules": "Si₂H₆O₃ + SiH₃⁻ + H₃O⁺ + 3 H₂O", "free_energy_at_25_C_kJ_per_mol": {"ωB97M-V": 70.6, "PBE0-D3(BJ)": 66.4, "r²SCAN-D4": 55.5, "LC-ωPBE-D3(BJ)": 86.8, "ωB97M-V in C-PCM": 78.4}, "energy_without_thermal_terms_by_ωB97M-V_kJ_per_mol": 15.6, "centre": "Si2", "centre's_charge": 1.54, "centre's_neighbours": [{"atoms": "Si2–Si5", "group": "SiH₃, which leaves", "length_ang": 4.277, "bond_order": 0, "charge": -0.22}, {"atoms": "Si2–O1", "group": "OH", "length_ang": 1.66, "bond_order": 0.72, "charge": -0.88, "hydrogen_bonds_accepted": 1, "angle_from_the_leaving_atom": 140}, {"atoms": "Si2–O3", "group": "OH", "length_ang": 1.657, "bond_order": 0.71, "charge": -0.88, "hydrogen_bonds_accepted": 1, "angle_from_the_leaving_atom": 74}, {"atoms": "Si2–Si4", "group": "SiH₃", "length_ang": 2.344, "bond_order": 0.9, "charge": 0.3, "angle_from_the_leaving_atom": 106}, {"atoms": "Si2–O9", "group": "OH", "length_ang": 1.631, "bond_order": 0.77, "charge": -0.91, "hydrogen_bonds_accepted": 1, "angle_from_the_leaving_atom": 39}]}, {"point": "saddle 2", "what": "Between the two ends of its descents, H25 moves from O9 to Si5.", "unstable_mode_per_cm": "552i", "that_mode_mostly_changes": ["Si5–H25", "O9–H25"], "free_energy_at_25_C_kJ_per_mol": {"ωB97M-V": 69.8, "PBE0-D3(BJ)": 62.9, "r²SCAN-D4": 49.1, "LC-ωPBE-D3(BJ)": 83.4, "ωB97M-V in C-PCM": 77.5}, "energy_without_thermal_terms_by_ωB97M-V_kJ_per_mol": 20.9, "note": "By ωB97M-V, with the thermal terms, it lies under a neighbouring minimum, and so is no barrier from that side.", "centre": "Si2", "centre's_charge": 1.54, "centre's_neighbours": [{"atoms": "Si2–Si5", "group": "SiH₃, which leaves", "length_ang": 4.189, "bond_order": 0, "charge": -0.11}, {"atoms": "Si2–O1", "group": "OH", "length_ang": 1.666, "bond_order": 0.71, "charge": -0.88, "hydrogen_bonds_accepted": 1, "angle_from_the_leaving_atom": 140}, {"atoms": "Si2–O3", "group": "OH", "length_ang": 1.662, "bond_order": 0.7, "charge": -0.88, "hydrogen_bonds_accepted": 1, "angle_from_the_leaving_atom": 75}, {"atoms": "Si2–Si4", "group": "SiH₃", "length_ang": 2.345, "bond_order": 0.9, "charge": 0.3, "angle_from_the_leaving_atom": 106}, {"atoms": "Si2–O9", "group": "OH", "length_ang": 1.62, "bond_order": 0.81, "charge": -0.94, "hydrogen_bonds_accepted": 1, "angle_from_the_leaving_atom": 39}], "other_changing_bonds": [{"atoms": "Si5–H25", "length_ang": 1.959, "bond_order": 0.41}, {"atoms": "O9–H25", "length_ang": 1.135, "bond_order": 0.49}]}, {"point": "the products' complex", "molecules": "Si₂H₆O₃ + SiH₄ + 4 H₂O", "free_energy_at_25_C_kJ_per_mol": {"ωB97M-V": -95.8, "PBE0-D3(BJ)": -75.4, "r²SCAN-D4": -92.0, "LC-ωPBE-D3(BJ)": -80.9, "ωB97M-V in C-PCM": -94.9}, "energy_without_thermal_terms_by_ωB97M-V_kJ_per_mol": -148.9, "centre": "Si2", "centre's_charge": 1.51, "centre's_neighbours": [{"atoms": "Si2–Si5", "group": "SiH₄, which leaves", "length_ang": 4.171, "bond_order": 0, "charge": 0.57}, {"atoms": "Si2–O1", "group": "OH", "length_ang": 1.637, "bond_order": 0.79, "charge": -0.93, "hydrogen_bonds_accepted": 0}, {"atoms": "Si2–O3", "group": "OH", "length_ang": 1.638, "bond_order": 0.78, "charge": -0.92, "hydrogen_bonds_accepted": 0}, {"atoms": "Si2–Si4", "group": "SiH₃", "length_ang": 2.339, "bond_order": 0.92, "charge": 0.32}, {"atoms": "Si2–O7", "group": "OH", "length_ang": 1.671, "bond_order": 0.69, "charge": -0.89, "hydrogen_bonds_accepted": 1}]}], "barrier": {"at_25_C_kJ_per_mol": {"ωB97M-V": 88.2, "PBE0-D3(BJ)": 84.2, "r²SCAN-D4": 78.9, "LC-ωPBE-D3(BJ)": 102.1, "ωB97M-V in C-PCM": 95.1}, "range_over_the_methods_kJ_per_mol": 23.2, "that_range_as_percent_of_ωB97M-V's_barrier": 26, "by_ωB97M-V_it_runs": "from the separate reactants to saddle 1", "its_parts_by_ωB97M-V_kJ_per_mol": {"energy_in_a_vacuum": 47.0, "the_continuum": -19.8, "zero_point_energy": 7.4, "thermal_enthalpy": -4.5, "minus_T_times_entropy": 58.0}, "the_same_rise_by_the_structures'_B3LYP-D4_kJ_per_mol": 99.1}, "rates": [{"celsius": 25, "barrier_by_ωB97M-V_kJ_per_mol": 88.2, "log10_of_the_rate_per_second_in_pure_water": {"ωB97M-V": -2.7, "PBE0-D3(BJ)": -2.0, "r²SCAN-D4": -1.0, "LC-ωPBE-D3(BJ)": -5.1, "ωB97M-V in C-PCM": -3.9}}, {"celsius": 80, "barrier_by_ωB97M-V_kJ_per_mol": 99.2, "log10_of_the_rate_per_second_in_pure_water": {"ωB97M-V": -1.8, "PBE0-D3(BJ)": -1.2, "r²SCAN-D4": -0.4, "LC-ωPBE-D3(BJ)": -3.9, "ωB97M-V in C-PCM": -2.8}}, {"celsius": 160, "barrier_by_ωB97M-V_kJ_per_mol": 115.6, "log10_of_the_rate_per_second_in_pure_water": {"ωB97M-V": -1.0, "PBE0-D3(BJ)": -0.5, "r²SCAN-D4": 0.1, "LC-ωPBE-D3(BJ)": -2.7, "ωB97M-V in C-PCM": -1.8}}], "another_path": {"mechanism": "associative: the centre takes a new group, and the bond breaks afterwards", "points": ["the reactants' complex", {"point": "saddle 3", "what": "Between the two ends of its descents, Si2–O7 forms.", "unstable_mode_per_cm": "93i", "that_mode_mostly_changes": ["Si2–O7"], "free_energy_at_25_C_kJ_per_mol": {"ωB97M-V": 66.0, "PBE0-D3(BJ)": 67.7, "r²SCAN-D4": 61.5, "LC-ωPBE-D3(BJ)": 71.4, "ωB97M-V in C-PCM": 69.5}, "energy_without_thermal_terms_by_ωB97M-V_kJ_per_mol": 3.7, "centre": "Si2", "centre's_charge": 1.11, "centre's_neighbours": [{"atoms": "Si2–Si5", "group": "SiH₃, which leaves", "length_ang": 2.354, "bond_order": 0.92, "charge": 0.31}, {"atoms": "Si2–O1", "group": "OH", "length_ang": 1.689, "bond_order": 0.7, "charge": -0.86, "hydrogen_bonds_accepted": 1, "angle_from_the_leaving_atom": 119}, {"atoms": "Si2–O3", "group": "OH", "length_ang": 1.687, "bond_order": 0.7, "charge": -0.86, "hydrogen_bonds_accepted": 1, "angle_from_the_leaving_atom": 120}, {"atoms": "Si2–Si4", "group": "SiH₃", "length_ang": 2.42, "bond_order": 0.85, "charge": 0.21, "angle_from_the_leaving_atom": 96}, {"atoms": "Si2–O7", "group": "OH₂", "length_ang": 2.185, "bond_order": 0.23, "charge": -0.75, "hydrogen_bonds_accepted": 0, "angle_from_the_leaving_atom": 84}]}, {"point": "intermediate 2", "what": "an adduct", "molecules": "Si₃H₁₀O₃ + 4 H₂O", "free_energy_at_25_C_kJ_per_mol": {"ωB97M-V": 59.1, "PBE0-D3(BJ)": 58.8, "r²SCAN-D4": 52.8, "LC-ωPBE-D3(BJ)": 65.0, "ωB97M-V in C-PCM": 61.4}, "energy_without_thermal_terms_by_ωB97M-V_kJ_per_mol": -2.0, "centre": "Si2", "centre's_charge": 1.16, "centre's_neighbours": [{"atoms": "Si2–Si5", "group": "SiH₃, which leaves", "length_ang": 2.449, "bond_order": 0.81, "charge": 0.17}, {"atoms": "Si2–O1", "group": "OH₂", "length_ang": 2.01, "bond_order": 0.31, "charge": -0.73, "hydrogen_bonds_accepted": 0, "angle_from_the_leaving_atom": 177}, {"atoms": "Si2–O3", "group": "OH", "length_ang": 1.685, "bond_order": 0.71, "charge": -0.91, "hydrogen_bonds_accepted": 0, "angle_from_the_leaving_atom": 97}, {"atoms": "Si2–Si4", "group": "SiH₃", "length_ang": 2.361, "bond_order": 0.9, "charge": 0.29, "angle_from_the_leaving_atom": 93}, {"atoms": "Si2–O9", "group": "OH", "length_ang": 1.698, "bond_order": 0.68, "charge": -0.86, "hydrogen_bonds_accepted": 1, "angle_from_the_leaving_atom": 97}]}, {"point": "saddle 4", "what": "Between the two ends of its descents, Si2–Si5 breaks and H19 moves from O6 to O7.", "unstable_mode_per_cm": "104i", "that_mode_mostly_changes": ["Si2–Si5"], "free_energy_at_25_C_kJ_per_mol": {"ωB97M-V": 89.7, "PBE0-D3(BJ)": 85.8, "r²SCAN-D4": 79.5, "LC-ωPBE-D3(BJ)": 102.8, "ωB97M-V in C-PCM": 98.2}, "energy_without_thermal_terms_by_ωB97M-V_kJ_per_mol": 29.9, "centre": "Si2", "centre's_charge": 1.38, "centre's_neighbours": [{"atoms": "Si2–Si5", "group": "SiH₃, which leaves", "length_ang": 3.032, "bond_order": 0.35, "charge": -0.16}, {"atoms": "Si2–O1", "group": "OH", "length_ang": 1.678, "bond_order": 0.7, "charge": -0.87, "hydrogen_bonds_accepted": 1, "angle_from_the_leaving_atom": 84}, {"atoms": "Si2–O3", "group": "OH", "length_ang": 1.683, "bond_order": 0.69, "charge": -0.87, "hydrogen_bonds_accepted": 1, "angle_from_the_leaving_atom": 83}, {"atoms": "Si2–Si4", "group": "SiH₃", "length_ang": 2.327, "bond_order": 0.92, "charge": 0.31, "angle_from_the_leaving_atom": 79}, {"atoms": "Si2–O6", "group": "OH", "length_ang": 1.711, "bond_order": 0.61, "charge": -0.87, "hydrogen_bonds_accepted": 1, "angle_from_the_leaving_atom": 177}], "other_changing_bonds": [{"atoms": "O6–H19", "length_ang": 1.483, "bond_order": 0.21}, {"atoms": "O7–H19", "length_ang": 1.046, "bond_order": 0.62}]}, "intermediate 1", "saddle 2", "the products' complex"], "barrier_at_25_C_kJ_per_mol": {"ωB97M-V": 89.7, "PBE0-D3(BJ)": 85.8, "r²SCAN-D4": 79.5, "LC-ωPBE-D3(BJ)": 102.8, "ωB97M-V in C-PCM": 98.2}}, "net_reaction": {"about": "That bond's reaction with the neutral reagent, between separate molecules in the continuum with no explicit water, each at 1 mol/L but for water, which is pure. Against eight measured equilibria, ωB97M-V's net reactions are 28 kJ/mol (109%) too favourable for the four in which HF replaces a borate's OH, and 6 (47%) off on average for the rest.", "smiles": "O + O[Si](O)([SiH3])[SiH3] >> O[Si](O)(O)[SiH3] + [SiH4]", "free_energy_at_25_C_kJ_per_mol": {"ωB97M-V": -127.6, "PBE0-D3(BJ)": -106.6, "r²SCAN-D4": -122.2, "LC-ωPBE-D3(BJ)": -113.1, "CCSD(T)": -122.5, "ωB97M-V in C-PCM": -131.7}, "energy_without_thermal_terms_by_ωB97M-V_kJ_per_mol": -112.7}, "other_saddles_or_held_points": {"about": "These are the structures' own B3LYP-D4 energies, with no thermal terms, above the reactants' complex. None is on the paths above.", "list": [{"between": ["the reactants' complex", "an adduct"], "is_a_saddle": true, "energy_kJ_per_mol": 89.2, "changing_bonds_ang": ["Si–O 1.87", "O–H 1.51", "O–H 1.04", "O–H 1.18", "O–H 1.25", "O–H 1.04", "O–H 1.51"]}, {"between": ["intermediate 1", "an adduct"], "is_a_saddle": true, "energy_kJ_per_mol": 91.2, "changing_bonds_ang": ["Si–Si 2.97"]}, {"between": ["the products' complex", "an adduct"], "is_a_saddle": true, "energy_kJ_per_mol": 94.3, "changing_bonds_ang": ["Si–Si 3.00"]}]}, "starts_in_the_search": 9118, "series": ["Si–SiH₃, with OH or SiH₃ on the centre, in which what changes is the number of SiH₃ groups on the centre", "Si(SiH₃)–SiH₃, with H or OH on the centre, in which what changes is the number of OH groups on the centre", "Si(SiH₃)–SiH₃, with OH or F on the centre, in which what changes is the number of F groups on the centre", "M(OH)₂ with two M′H₃ groups, one of which leaves, in which what changes is the elements M and M′", "Si(SiH₃)(OH)₂–SiH₃ with each etchant"], "structures_ang": {"the separate cluster": ["O -1.272 -1.494 0.429", "Si -0.250 -0.180 0.429", "O -0.117 0.490 1.946", "Si -1.259 1.321 -1.077", "Si 1.951 -0.820 -0.104", "H -1.014 -2.288 0.924", "H -0.899 0.903 2.347", "H -2.605 1.724 -0.587", "H -0.422 2.542 -1.217", "H -1.409 0.693 -2.417", "H 2.867 0.349 -0.034", "H 1.998 -1.378 -1.482", "H 2.433 -1.861 0.844"], "the reactants' complex": ["O -0.004 -1.193 0.921", "Si 0.217 -1.178 -0.727", "O 0.619 0.338 -1.276", "Si 2.090 -2.543 -1.110", "Si -1.782 -1.888 -1.760", "O 1.721 1.979 0.787", "O -0.877 2.677 1.135", "O -2.016 0.287 1.836", "O -1.425 2.047 -1.477", "O 2.000 -0.174 2.530", "H -0.791 -0.687 1.282", "H -2.807 0.177 1.286", "H 3.281 -1.991 -0.408", "H 2.393 -2.620 -2.564", "H 1.843 -3.921 -0.608", "H -2.935 -1.082 -1.273", "H -1.704 -1.750 -3.239", "H -2.047 -3.317 -1.439", "H 1.489 1.446 -0.004", "H 1.922 1.296 1.468", "H -1.003 3.513 1.608", "H 0.104 2.511 1.105", "H 1.319 -0.645 1.995", "H -1.682 1.195 1.628", "H -1.325 2.430 -0.572", "H -1.289 2.788 -2.087", "H -0.128 0.982 -1.435", "H 2.817 -0.679 2.396"], "saddle 1": ["O -0.913 -0.152 -0.631", "Si -0.433 0.446 0.849", "O 0.489 -0.617 1.761", "Si -1.813 1.917 2.006", "Si -2.717 -1.417 1.914", "O -0.488 0.695 -3.200", "O 2.037 -0.195 -3.417", "O 2.781 0.212 -1.028", "O 0.834 1.392 0.204", "O 2.605 -1.857 0.481", "H -1.678 -0.746 -0.555", "H -0.031 -1.246 2.287", "H -1.260 3.307 2.101", "H -3.121 2.012 1.310", "H -2.026 1.437 3.395", "H -3.959 -0.980 2.667", "H -2.060 -2.247 3.011", "H -3.319 -2.559 1.107", "H -0.558 1.661 -3.231", "H -0.668 0.454 -2.259", "H 2.538 0.335 -4.057", "H 2.287 -2.660 0.038", "H 2.507 0.035 -2.015", "H 1.108 0.170 -3.427", "H 1.211 2.059 0.797", "H 2.026 0.739 -0.590", "H 1.833 -1.519 0.997", "H 2.789 -0.676 -0.516"], "intermediate 1": ["O 2.074 0.876 0.776", "Si 1.320 0.519 -0.659", "O 1.159 -1.130 -0.659", "Si 2.578 1.275 -2.487", "Si -2.604 -0.261 -2.169", "O 1.488 -0.646 3.007", "O -1.035 -0.842 2.555", "O -1.534 1.518 1.698", "O -0.187 1.141 -0.636", "O -1.070 -2.299 0.454", "H 2.355 1.786 0.960", "H 1.947 -1.690 -0.727", "H 1.836 1.011 -3.747", "H 3.892 0.583 -2.549", "H 2.816 2.738 -2.371", "H -4.008 0.323 -2.260", "H -2.993 -1.543 -1.422", "H -2.544 -0.878 -3.560", "H 1.698 -0.163 3.822", "H 1.783 -0.063 2.268", "H -0.037 -0.782 2.791", "H -1.100 -1.449 1.722", "H -2.466 1.679 1.480", "H -1.302 0.103 2.245", "H -0.954 0.720 -1.222", "H -1.062 1.473 0.827", "H -0.255 -1.964 0.009", "H -1.796 -2.039 -0.146"], "saddle 2": ["O 2.036 0.934 0.774", "Si 1.279 0.545 -0.657", "O 1.184 -1.114 -0.629", "Si 2.540 1.293 -2.487", "Si -2.533 -0.346 -2.149", "O 1.471 -0.533 3.038", "O -1.039 -0.814 2.568", "O -1.597 1.488 1.615", "O -0.239 1.112 -0.676", "O -0.982 -2.351 0.519", "H 2.271 1.859 0.948", "H 2.000 -1.638 -0.647", "H 3.880 0.647 -2.523", "H 2.732 2.766 -2.414", "H 1.828 0.975 -3.753", "H -3.920 0.258 -2.263", "H -2.910 -1.648 -1.449", "H -2.375 -0.885 -3.558", "H 1.668 -0.020 3.837", "H 1.754 0.033 2.280", "H -0.047 -0.717 2.817", "H -1.070 -1.454 1.760", "H -2.531 1.605 1.382", "H -1.329 0.112 2.216", "H -1.058 0.601 -1.273", "H -1.111 1.427 0.748", "H -0.184 -1.985 0.067", "H -1.717 -2.151 -0.090"], "the products' complex": ["O 0.025 1.509 1.068", "Si -0.769 1.311 -0.350", "O -0.053 0.226 -1.348", "Si -0.886 3.360 -1.471", "Si 3.327 0.808 -0.958", "O 0.578 -0.884 2.220", "O -2.286 0.764 0.087", "O 0.628 -2.132 -0.214", "O -2.214 -1.299 2.039", "O -1.735 -3.350 0.272", "H 0.283 0.694 1.573", "H 4.789 1.057 -0.877", "H -1.513 4.390 -0.601", "H -1.712 3.220 -2.700", "H 0.468 3.832 -1.864", "H 2.886 0.117 0.275", "H 2.624 2.105 -1.094", "H 3.051 -0.044 -2.140", "H 0.789 -1.424 1.420", "H 1.298 -1.032 2.852", "H -2.351 -0.557 1.411", "H -2.893 0.499 -0.622", "H 0.215 -0.662 -0.992", "H 1.301 -2.702 -0.615", "H -1.278 -1.195 2.311", "H -2.012 -2.645 0.912", "H -0.198 -2.680 -0.128", "H -2.362 -3.283 -0.464"], "saddle 3": ["O -0.657 0.072 -1.154", "Si -0.566 0.619 0.441", "O 0.491 1.905 0.718", "Si -2.681 1.790 0.552", "Si -1.044 -0.897 2.177", "O -0.895 -2.639 -1.692", "O 1.346 -0.435 0.351", "O 2.577 2.785 -0.896", "O 1.065 -3.130 0.137", "O 2.879 0.228 -1.799", "H -1.329 0.507 -1.701", "H 0.053 2.753 0.884", "H -3.031 2.575 -0.674", "H -2.743 2.753 1.693", "H -3.808 0.831 0.760", "H -1.928 -1.970 1.642", "H -1.822 -0.170 3.220", "H 0.119 -1.544 2.842", "H -1.790 -2.900 -1.427", "H -0.856 -1.668 -1.531", "H 1.885 -0.210 -0.453", "H 1.264 -1.424 0.327", "H 3.310 3.065 -0.326", "H 1.870 2.490 -0.276", "H 0.738 -3.614 0.910", "H 0.306 -3.100 -0.498", "H 2.392 0.132 -2.631", "H 2.857 1.197 -1.597"], "intermediate 2": ["O 0.834 -0.957 0.505", "Si -0.492 -0.894 -1.006", "O -1.019 -2.312 -0.263", "Si 1.379 -0.926 -2.446", "Si -2.094 -0.923 -2.857", "O -0.191 -1.130 2.945", "O 0.265 2.450 1.182", "O -0.275 1.491 3.694", "O -0.992 0.576 -0.319", "O 2.576 1.072 0.775", "H 1.505 -0.220 0.563", "H -1.831 -2.688 -0.630", "H 1.607 -2.331 -2.893", "H 2.667 -0.420 -1.893", "H 1.078 -0.133 -3.673", "H -2.232 0.406 -3.532", "H -3.493 -1.340 -2.515", "H -1.664 -1.866 -3.938", "H 0.432 -1.044 1.422", "H -1.106 -1.448 2.918", "H 0.006 3.335 0.885", "H -0.227 1.809 0.607", "H -0.249 -0.193 3.267", "H -0.067 1.933 2.834", "H -1.758 0.989 -0.742", "H 0.460 1.721 4.282", "H 1.876 1.757 0.894", "H 3.006 1.287 -0.067"], "saddle 4": ["O 1.346 0.153 1.164", "Si 0.188 0.624 0.044", "O 0.090 -0.323 -1.343", "Si -0.453 2.856 -0.102", "Si 2.563 1.831 -1.404", "O -1.099 -0.119 0.892", "O -0.910 -2.602 1.296", "O -0.418 -3.022 -1.193", "O 1.429 -2.333 2.332", "O -3.588 0.514 0.019", "H 2.234 0.468 0.936", "H 0.734 -0.092 -2.030", "H 0.516 3.694 0.654", "H -1.815 3.166 0.444", "H -0.448 3.289 -1.524", "H 3.961 1.485 -0.918", "H 2.665 1.299 -2.826", "H 2.751 3.308 -1.677", "H -1.063 -1.574 1.176", "H -2.008 0.110 0.572", "H -0.003 -2.639 1.769", "H -0.749 -2.916 0.335", "H -1.189 -3.260 -1.732", "H -0.255 -2.062 -1.369", "H 1.489 -1.403 2.001", "H 1.453 -2.270 3.300", "H -3.690 0.349 -0.932", "H -3.731 1.469 0.116"]}, "run_times": ["search by a learned potential (OrbMol-v2) plus a model of solvation (28 atoms): 993 s on 32 vCPUs (AMD EPYC).", "convergence of saddles, with the descents to their ends, by B3LYP-D4 in C-PCM water, in PySCF, 7 runs (28 atoms): 367 to 1,348 s each on 8 vCPUs (AMD EPYC, Intel Xeon).", "relaxation of the lowest candidates by B3LYP-D4 in C-PCM water, in PySCF, 4 runs (28 atoms): 369 to 444 s each on 8 vCPUs (AMD EPYC).", "vibrations by B3LYP-D4 in C-PCM water, in PySCF, 8 runs (28 atoms): 765 to 1,133 s each on 16 vCPUs (AMD EPYC, Intel Xeon).", "def2-TZVPD single points in PySCF, in four functionals in SMD water, and in ωB97M-V also in C-PCM and a vacuum, 16 runs (3 to 28 atoms): 18 to 1,069 s each on 4 vCPUs (AMD EPYC, Intel Xeon).", "search by a learned potential (OrbMol-v2) plus a model of solvation, 3 runs (11 to 15 atoms): 25 to 538 s each on 16 vCPUs (AMD EPYC).", "relaxation of the lowest candidates by B3LYP-D4 in C-PCM water, in PySCF, 5 runs (3 to 15 atoms): 15 to 165 s each on 4 vCPUs (AMD EPYC).", "vibrations by B3LYP-D4 in C-PCM water, in PySCF, 5 runs (3 to 15 atoms): 7 to 368 s each on 4 vCPUs (AMD EPYC).", "search by a learned potential (OrbMol-v2) plus a model of solvation, 2 runs (3 to 5 atoms): 10 to 16 s each on 4 vCPUs (AMD EPYC)."]}